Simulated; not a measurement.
{"what": "The passage of one N atom through graphene with a divacancy.", "series": ["Non-metal atoms through graphene with a divacancy (the atom changes)", "N atoms through openings in graphene (the opening changes)", "N atoms through sheets with a divacancy (the sheet changes)"], "method": "Plane-wave PAW DFT in VASP 6.6.1, with Gaussian smearing of 0.05 eV, and a correction of the energy for the cell's dipole. Structures, and every value that names no other method, are from r²SCAN+rVV10 on a shifted 2×2 k-mesh, at its own lattice constant. Structures, paths and vibrations are on quicker settings (450 eV, coarser grids and softer datasets), and the values under energies are single points at 500 eV. At each minimum and top the next lower total moment was tried too. So was the next higher, if the free guest and the empty sheet have that much, if moments were opposed, or if the gap for turning a spin was under 1.2 eV. Where a low-lying state had two or more unpaired electrons on separate atoms, one start with those opposed was tried as well. The values of HSE06+D3(BJ), rev-vdW-DF2, RPBE+D3(0) are single points at those structures, from r²SCAN+rVV10's lowest spin state and any of another total within 0.4 eV, and not their own minima or saddles. D3 is added by the library dftd3, with no three-body term. Each value under energies includes the change that r²SCAN+rVV10 gave on a shifted 4×4 k-mesh. The periodic cell is neutral, with one guest, and the sheet free-standing, with no substrate or field. Spin is collinear, with no spin–orbit coupling. Energies are static, with no zero-point or thermal terms, except where they say so.", "search": "The learned potential PET-MAD-S 1.6 proposed the structures: it dropped the atom on up to ten spots of each face (or of one, where they're alike) and put it at 16 random places in the sheet, all within 2.5 Å of the defect's middle. The minima and tops given here were then relaxed in r²SCAN+rVV10, with every atom free and the cell fixed, by our own optimiser. A hop's images were roughly relaxed across it, each with a spring to its proposed place, and its saddle was then converged with no spring. A saddle's order was tested only in the guest's own vibrations. The atom was also dropped into the widest channel in r²SCAN+rVV10 itself, and straight over the potential's best landing if that lay within the sheet and no other drop had reached it. The path is the lowest over all those hops, which may be joined through copies by symmetry. Hops that looked far lower than the highest weren't climbed. No path was tried on which the atom stays behind in place of one of the sheet's, or carries one away, so a lower route may exist.", "lab_check": "This kind missed its only measured barrier: r²SCAN+rVV10 gives 4.2 eV for H through flat graphene, four times the 1.0 eV that one lab infers for it (Sun et al., arXiv:1912.09220), perhaps of another process. H's binding to graphene is within 3% of a value inferred from its lifetime on graphite, and Si's bond in graphene's vacancy within 4% of its imaged length. Six of seven observed sites or moments are right. The exception is H on h-BN, which is seen on B in a thin film, and here rests unbonded. Nothing is checked for the chalcogenides, or for a barrier at a defect.", "known_errors": "The search can miss a lower path or minimum. Two random cases that were searched again, harder and from another seed, gave the same within 1 meV, which is too few to say how often. The cell's size is still untested for atoms. The other functionals are at the main one's lattice constant, so part of their spread is strain. In graphene and h-BN, RPBE gains about 0.8 eV for each Å by which the sheet's bonds lengthen in all, which can be most of a low barrier, and rev-vdW-DF2 a third of that. ", "definitions": "A minimum counts if the guest has pulled none of the sheet's atoms from its place and lies within 3.3 Å of the defect's axis, or else only where no other was found. A landing is the lowest such one that an atom dropped from that side relaxed into, which can lie within the sheet, or any lower one on the paths at over 0.5 Å from the middle on that side, if the way from there has the same top. A barrier is the path's top over that landing, so it leaves out the energy to get away again afterwards. The binding energy is the free atom's and the empty sheet's, less that of the deepest minimum that counts, which needn't lie on the path. A height is over the sheet's middle plane, as that lies about the atom. ", "empty_sheet": {"cell": "C70", "lattice_constant_A": 2.456, "faces_are_alike": true, "widest_straight_channel_radius_to_the_nuclei_A": 1.77, "buckling_A": 0.0, "cell_moment_muB": 0, "about": "It was relaxed from the lowest form that an earlier search, in our DFT code, had found from starts near the plain cut. One whose atoms have hopped to other sites could be lower.", "largest_move_as_the_opening_relaxed_A": 0.34}, "free_atom_moment_muB": {"r²SCAN+rVV10": 3.0, "HSE06+D3(BJ)": 3.0, "rev-vdW-DF2": 3.0, "RPBE+D3(0)": 3.0}, "outcome": "From above the atom relaxes as far as it does from below, so no barrier was found on the way in. What holds it back is the depth of its minimum. Another drop stopped further out, at a height of 2.6 Å and 7.0 eV higher in r²SCAN+rVV10, and the hop in from there wasn't climbed. In r²SCAN+rVV10 the opening holds the atom 6.7 eV more tightly than the perfect sheet's face does, so getting away costs more than passing.", "energies": {"barrier_from_above_eV": {"r²SCAN+rVV10": 0.0}, "binding_energy_eV": {"r²SCAN+rVV10": 7.19, "HSE06+D3(BJ)": 7.41, "rev-vdW-DF2": 7.23, "RPBE+D3(0)": 6.71}, "deepest_minimum_over_half_a_molecule_of_N₂_eV": {"r²SCAN+rVV10": -2.41, "HSE06+D3(BJ)": -2.54, "rev-vdW-DF2": -2.11, "RPBE+D3(0)": -1.68}, "deepest_minimum_over_an_adatom_on_the_perfect_sheet_eV": {"r²SCAN+rVV10": -6.73, "HSE06+D3(BJ)": -7.0, "rev-vdW-DF2": -6.44, "RPBE+D3(0)": -6.05}}, "agreement": {"binding_energy": "The 4 functionals span 0.70 eV (10% of r²SCAN+rVV10's value), and agree on the sign."}, "landing_from_above": {"height_A": 0.0, "nearest_neighbours_A": {"C": [1.32, 1.32]}, "moment_in_the_guest's_paw_sphere_muB": 0.06, "guest_bader_charge_e": -1.34, "largest_move_of_a_sheet_atom_A": 0.26, "sheet_bonds_opened": ["C–C from 1.80 to 2.31 Å"], "cell_moment_muB": {"r²SCAN+rVV10": 1.0, "HSE06+D3(BJ)": 1.0, "rev-vdW-DF2": 0.0, "RPBE+D3(0)": 0.0}, "about_the_moments": "On the finer k-mesh r²SCAN+rVV10 gives the cell 0.24 μB, so these moments come partly from the coarser one."}, "held_in_the_widest_channel": {"about": "In r²SCAN+rVV10 on the quicker settings, with the atom held at the height at which that is narrowest, and all else roughly relaxed on a spring. It needn't be a minimum or a saddle.", "over_the_free_atom_eV": -5.41}, "structures": {"about": "Cartesian positions in Å, from r²SCAN+rVV10, of the guest and then of 24 of the sheet's atoms about its way.", "cell": [[14.737, 0.0, 0.0], [-7.368, 12.762, 0.0], [0.0, 0.0, 14.0]], "empty": ["C -1.94 2.46 0.00", "C -0.87 1.54 0.00", "C -1.89 3.87 0.00", "C 0.87 -1.54 0.00", "C 1.94 -2.46 0.00", "C 1.77 0.02 0.00", "C 3.10 -0.45 0.00", "C 0.43 2.20 0.00", "C 1.69 1.47 0.00", "C -0.64 4.52 0.00", "C 0.53 3.72 0.00", "C 3.20 -1.85 0.00", "C 4.29 0.30 0.00", "C 2.95 2.32 0.00", "C -4.29 -0.30 0.00", "C -4.24 -1.71 0.00", "C -2.95 -2.32 0.00", "C -3.10 0.45 0.00", "C -1.77 -0.02 0.00", "C -4.39 2.53 0.00", "C -3.20 1.85 0.00", "C -0.53 -3.72 0.00", "C -1.69 -1.47 0.00", "C -0.43 -2.20 0.00"], "landing_from_above": ["N -0.75 0.43 0.00", "C -1.92 2.51 -0.01", "C -0.73 1.75 0.00", "C -1.88 3.91 0.00", "C 0.84 -1.56 0.00", "C 1.91 -2.46 0.00", "C 1.77 0.05 0.00", "C 3.09 -0.43 0.00", "C 0.56 2.39 0.00", "C 1.73 1.56 0.00", "C -0.62 4.58 0.00", "C 0.59 3.82 0.00", "C 3.17 -1.83 0.00", "C 4.29 0.32 0.00", "C 2.99 2.36 0.00", "C -4.33 -0.33 0.00", "C -4.27 -1.75 0.00", "C -3.01 -2.43 0.00", "C -3.13 0.41 -0.01", "C -1.88 -0.25 0.00", "C -4.36 2.52 -0.01", "C -3.14 1.81 -0.01", "C -0.55 -3.77 0.00", "C -1.79 -1.68 0.00", "C -0.48 -2.28 0.00"]}, "run_times": ["r²SCAN+rVV10 relaxations of the perfect sheet's unit in VASP, at eight lattice constants (2 atoms): 292 s on 8 vCPUs (AMD EPYC).", "r²SCAN+rVV10 relaxation in VASP, with any trials of other spin states, 6 runs (70 to 71 atoms): 962 to 6,175 s each on 16 vCPUs (AMD EPYC, Intel Xeon).", "a search for resting places and paths, by the learned potential PET-MAD-S 1.6 (71 atoms): 133 s on 8 vCPUs (AMD EPYC).", "r²SCAN+rVV10 relaxation of one image across its path, in VASP (71 atoms): 8,953 s on 16 vCPUs (AMD EPYC).", "single points in VASP, with any trials of other spin states, by r²SCAN+rVV10, rev-vdW-DF2, RPBE+D3(0), 2 runs (70 to 71 atoms): 2,053 to 5,220 s each on 16 vCPUs (AMD EPYC).", "single points in VASP, with any trials of other spin states, by r²SCAN+rVV10, HSE06+D3(BJ), 2 runs (70 to 71 atoms): 1,492 to 2,880 s each on 32 vCPUs (AMD EPYC).", "single points in VASP, with any trials of other spin states, by r²SCAN+rVV10 (71 atoms): 2,608 s on 16 vCPUs (AMD EPYC).", "single points in VASP, with any trials of other spin states, by r²SCAN+rVV10, rev-vdW-DF2, RPBE+D3(0), 2 runs (1 to 2 atoms): 185 to 362 s each on 8 vCPUs (AMD EPYC, Intel Xeon).", "single points in VASP, with any trials of other spin states, by r²SCAN+rVV10, HSE06+D3(BJ), 2 runs (1 to 2 atoms): 123 to 265 s each on 8 vCPUs (AMD EPYC, Intel Xeon).", "single points in VASP, with any trials of other spin states, by r²SCAN+rVV10 (1 atoms): 145 s on 8 vCPUs (AMD EPYC).", "r²SCAN+rVV10 relaxation in VASP, with any trials of other spin states (2 atoms): 235 s on 8 vCPUs (AMD EPYC)."]}